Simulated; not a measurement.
{"formula": "RbKHfO3", "space_group": "C2/c", "property": "spin–orbit splittings at the band edges", "method": {"name": "r²SCAN with spin–orbit coupling", "program": "dft", "known_error": "In our tests on 11 semiconductors with no atom heavier than tellurium, r²SCAN's split-off energies were typically 5% under the measured ones (in Carrier and Wei, arXiv:cond-mat/0403409), while its gaps are usually too narrow, and its spin splittings have had only one test against measurement (Sakano et al., arXiv:1205.3005)."}, "notes": ["The bands, and so the gap, were made self-consistent with spin–orbit coupling, with no atom moved.", "The crystal has an inversion, which with time reversal keeps every level twofold, so no band's spins are split.", "The remaining notes are on the crystal's structure and ground state.", "The gap in r²SCAN is typically 20 to 30% too narrow, by our tests."], "structure": {"cell": {"a": 6.372, "b": 12.471, "c": 5.828, "beta": 97.12}, "sites": [["Rb", "4e", 0, 0.2557, 0.25], ["K", "4e", 0, 0.5858, 0.25], ["Hf", "4e", 0, 0.9485, 0.25], ["O", "4e", 0, 0.7944, 0.25], ["O", "8f", 0.2026, 0.023, 0.498]], "relaxed_in": "r²SCAN", "starting_structure": "a calculated one, made by putting other elements into a structure from the Materials Project or the Crystallography Open Database and relaxing it with the learned potential PET-OMat"}, "values": {"r²SCAN_gap_without_the_coupling_eV": 3.98, "r²SCAN_gap_with_the_coupling_eV": 3.96, "valence_top_at": "Γ", "conduction_bottom_at": "Γ", "valence_spin_splitting_meV": 0, "valence_spin_splitting_coefficient_α_eV_Å": 0, "conduction_spin_splitting_meV": 0, "conduction_spin_splitting_coefficient_α_eV_Å": 0}, "ground_state": {"method": "r²SCAN", "program": "dft", "energy_above_hull_meV_per_atom": 7, "magnetic_order": "none"}, "notes_on_the_results": {"notes": ["Without the coupling, neither edge is a threefold level that lies clear of the other bands, so no split-off energy is given."]}, "run_times": {"this_property": ["r²SCAN+SOC single point with band energies (12 atoms, 45 k-points, with a search for the band edges over many further k-points): 12 s on 16 vCPUs (AMD EPYC)."]}}